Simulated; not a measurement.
{"series": "Ions by the loss of O2CH from M(O2CH)2, in the gas", "what_changes": "the central atom, M", "about": "These values are gathered from the members' own records, and the series may have further members that aren't given here. A pair of members is compared in the methods that have both. The methods disagree on it if two put it in opposite orders, each by more than any stated margin, and it's otherwise too close to tell if one is within that margin. Signs are counted likewise. A percentage is null where the mean size is within the margin. Agreement between methods doesn't show that they're right.", "quantities": [{"quantity": "the threshold at 0 K of dissociative attachment, with the electron on what is lost, in eV", "methods_and_checks": ["A threshold is the least energy that an electron has to bring for the parts at rest, with no barrier or resonance calculated, and a negative one means that the step gives out energy. Single points in PySCF, in a triple-zeta basis with diffuse functions (quadruple zeta for CCSD(T)), on ωB97X-D3(BJ) structures, with a shared spin–orbit shift and, unless the value is vertical, zero-point energy. A member may never have been made. Each ion has the lowest form that any start reached. Other isomers weren't searched for, and may lie lower. Thresholds of attachment aren't checked against measurements."], "members": [{"member": "e⁻ + Mg(O2CH)2 → Mg(O2CH) + O2CH⁻", "ωB97M-V": 2.23, "PBE0-D3(BJ)": 2.02, "r²SCAN-D4": 2.07, "B2GP-PLYP-D3(BJ)": 2.14, "CCSD(T)": 2.23}, {"member": "e⁻ + Ca(O2CH)2 → Ca(O2CH) + O2CH⁻", "ωB97M-V": 2.39, "PBE0-D3(BJ)": 2.23, "r²SCAN-D4": 2.3, "B2GP-PLYP-D3(BJ)": 2.29, "CCSD(T)": 2.39}, {"member": "e⁻ + Sr(O2CH)2 → Sr(O2CH) + O2CH⁻", "ωB97M-V": 2.24, "PBE0-D3(BJ)": 2.08, "r²SCAN-D4": 2.13, "B2GP-PLYP-D3(BJ)": 2.16, "CCSD(T)": 2.17}, {"member": "e⁻ + Mo(O2CH)2 → Mo(O2CH) + O2CH⁻", "ωB97M-V": 2.0, "PBE0-D3(BJ)": 1.92, "r²SCAN-D4": 1.9, "B2GP-PLYP-D3(BJ)": 2.06, "CCSD(T)": 2.1}, {"member": "e⁻ + Mn(O2CH)2 → Mn(O2CH) + O2CH⁻", "ωB97M-V": 1.54, "PBE0-D3(BJ)": 1.36, "r²SCAN-D4": 1.35, "B2GP-PLYP-D3(BJ)": 1.46, "CCSD(T)": 1.53}, {"member": "e⁻ + Fe(O2CH)2 → Fe(O2CH) + O2CH⁻", "note": "The quartet of Fe(O2CH) lies too close to its sextet to be sure of its spin.", "ωB97M-V": 1.63, "PBE0-D3(BJ)": 1.43, "r²SCAN-D4": 1.41, "B2GP-PLYP-D3(BJ)": 1.49, "CCSD(T)": 1.6}, {"member": "e⁻ + Ru(O2CH)2 → Ru(O2CH) + O2CH⁻", "ωB97M-V": 0.99, "PBE0-D3(BJ)": 1.05, "r²SCAN-D4": 1.24, "B2GP-PLYP-D3(BJ)": 0.97, "CCSD(T)": 1.15}, {"member": "e⁻ + Co(O2CH)2 → Co(O2CH) + O2CH⁻", "note": "In the reference determinant of B2GP-PLYP-D3(BJ), Co(O2CH) is a mixture of spins (⟨S²⟩ is 2.97, against 2.00 for a pure triplet), which makes B2GP-PLYP-D3(BJ) less sure. In B2GP-PLYP-D3(BJ), Co(O2CH) slid away from the electronic state that it started in.", "ωB97M-V": 1.35, "PBE0-D3(BJ)": 1.4, "r²SCAN-D4": 1.39, "B2GP-PLYP-D3(BJ)": 1.76, "CCSD(T)": 1.62}, {"member": "e⁻ + Rh(O2CH)2 → Rh(O2CH) + O2CH⁻", "ωB97M-V": 0.45, "PBE0-D3(BJ)": 0.5, "r²SCAN-D4": 0.75, "B2GP-PLYP-D3(BJ)": 0.41, "CCSD(T)": 0.65}, {"member": "e⁻ + Ir(O2CH)2 → Ir(O2CH) + O2CH⁻", "note": "The singlet of Ir(O2CH) lies too close to its triplet to be sure of its spin.", "ωB97M-V": 1.55, "PBE0-D3(BJ)": 1.59, "r²SCAN-D4": 1.72, "B2GP-PLYP-D3(BJ)": 1.58, "CCSD(T)": 1.65}, {"member": "e⁻ + Ni(O2CH)2 → Ni(O2CH) + O2CH⁻", "note": "The singlet of Ni(O2CH)2 lies too close to its triplet to be sure of its spin. ", "ωB97M-V": 0.69, "PBE0-D3(BJ)": 0.76, "r²SCAN-D4": 1.01, "B2GP-PLYP-D3(BJ)": 0.3, "CCSD(T)": 0.78}, {"member": "e⁻ + Pd(O2CH)2 → Pd(O2CH) + O2CH⁻", "ωB97M-V": -0.23, "PBE0-D3(BJ)": -0.1, "r²SCAN-D4": 0.26, "B2GP-PLYP-D3(BJ)": -0.14, "CCSD(T)": 0.09}, {"member": "e⁻ + Pt(O2CH)2 → Pt(O2CH) + O2CH⁻", "ωB97M-V": 1.15, "PBE0-D3(BJ)": 1.24, "r²SCAN-D4": 1.47, "B2GP-PLYP-D3(BJ)": 1.24, "CCSD(T)": 1.35}, {"member": "e⁻ + Cu(O2CH)2 → Cu(O2CH) + O2CH⁻", "ωB97M-V": 0.04, "PBE0-D3(BJ)": 0.22, "r²SCAN-D4": 0.59, "B2GP-PLYP-D3(BJ)": -0.49, "CCSD(T)": 0.15}, {"member": "e⁻ + Zn(O2CH)2 → Zn(O2CH) + O2CH⁻", "ωB97M-V": 1.05, "PBE0-D3(BJ)": 0.95, "r²SCAN-D4": 0.97, "B2GP-PLYP-D3(BJ)": 1.0, "CCSD(T)": 1.24}, {"member": "e⁻ + Al(O2CH)2 → Al(O2CH) + O2CH⁻", "ωB97M-V": 0.21, "PBE0-D3(BJ)": 0.5, "r²SCAN-D4": 0.73, "B2GP-PLYP-D3(BJ)": 0.42, "CCSD(T)": 0.41}, {"member": "e⁻ + Ga(O2CH)2 → Ga(O2CH) + O2CH⁻", "ωB97M-V": -1.18, "PBE0-D3(BJ)": -1.07, "r²SCAN-D4": -0.88, "B2GP-PLYP-D3(BJ)": -1.08, "CCSD(T)": -1.09}, {"member": "e⁻ + In(O2CH)2 → In(O2CH) + O2CH⁻", "ωB97M-V": -1.27, "PBE0-D3(BJ)": -1.26, "r²SCAN-D4": -1.06, "B2GP-PLYP-D3(BJ)": -1.36, "CCSD(T)": -1.29}, {"member": "e⁻ + Sn(O2CH)2 → Sn(O2CH) + O2CH⁻", "ωB97M-V": 0.81, "PBE0-D3(BJ)": 0.73, "r²SCAN-D4": 0.8, "B2GP-PLYP-D3(BJ)": 0.8, "CCSD(T)": 0.84}], "agreement": {"margin": 0.05, "all methods": {"on_each_member's_sign": {"agree": 17, "disagree": 2}, "on_each_pair's_order": {"agree": 153, "disagree": 13, "too_close_to_tell": 5}}, "PBE0-D3(BJ) against ωB97M-V": {"on_each_member's_sign": {"agree": 18, "disagree": 0, "too_close_to_tell": 1}, "on_each_pair's_order": {"agree": 163, "disagree": 2, "too_close_to_tell": 6}, "mean_difference": -0.00474, "mean_absolute_difference_as_percent_of_the_mean_size": 9.8, "mean_absolute_difference_in_changes_between_members_as_percent_of_their_mean_size": 13.4}, "r²SCAN-D4 against ωB97M-V": {"on_each_member's_sign": {"agree": 17, "disagree": 1, "too_close_to_tell": 1}, "on_each_pair's_order": {"agree": 158, "disagree": 6, "too_close_to_tell": 7}, "mean_difference": 0.132, "mean_absolute_difference_as_percent_of_the_mean_size": 19.3, "mean_absolute_difference_in_changes_between_members_as_percent_of_their_mean_size": 24.1}, "B2GP-PLYP-D3(BJ) against ωB97M-V": {"on_each_member's_sign": {"agree": 18, "disagree": 0, "too_close_to_tell": 1}, "on_each_pair's_order": {"agree": 159, "disagree": 7, "too_close_to_tell": 5}, "mean_difference": -0.0332, "mean_absolute_difference_as_percent_of_the_mean_size": 11.3, "mean_absolute_difference_in_changes_between_members_as_percent_of_their_mean_size": 17.3}, "CCSD(T) against ωB97M-V": {"on_each_member's_sign": {"agree": 17, "disagree": 1, "too_close_to_tell": 1}, "on_each_pair's_order": {"agree": 165, "disagree": 1, "too_close_to_tell": 5}, "mean_difference": 0.102, "mean_absolute_difference_as_percent_of_the_mean_size": 9.5, "mean_absolute_difference_in_changes_between_members_as_percent_of_their_mean_size": 10.4}}}, {"quantity": "the threshold at 0 K of dissociative ionisation, in eV", "methods_and_checks": ["A threshold is the least energy that an electron has to bring for the parts at rest, with no barrier or resonance calculated, and a negative one means that the step gives out energy. Single points in PySCF, in a triple-zeta basis with diffuse functions (quadruple zeta for CCSD(T)), on ωB97X-D3(BJ) structures, with a shared spin–orbit shift and, unless the value is vertical, zero-point energy. A member may never have been made. Each ion has the lowest form that any start reached. Other isomers weren't searched for, and may lie lower. The check that follows covers only the members that are marked as within it. On 16 measured thresholds of dissociative ionisation (of halomethanes, three hydrides and three carbonyls), ωB97M-V is off by a mean of 0.25 eV (2.1%), which passes the limit of 3% that was set beforehand, as do its trends."], "members": [{"member": "e⁻ + Mg(O2CH)2 → Mg(O2CH)⁺ + O2CH + 2 e⁻", "ωB97M-V": 12.58, "PBE0-D3(BJ)": 12.44, "r²SCAN-D4": 12.31, "B2GP-PLYP-D3(BJ)": 12.76, "CCSD(T)": 12.74}, {"member": "e⁻ + Ca(O2CH)2 → Ca(O2CH)⁺ + O2CH + 2 e⁻", "ωB97M-V": 11.25, "PBE0-D3(BJ)": 11.06, "r²SCAN-D4": 10.9, "B2GP-PLYP-D3(BJ)": 11.43, "CCSD(T)": 11.44}, {"member": "e⁻ + Sr(O2CH)2 → Sr(O2CH)⁺ + O2CH + 2 e⁻", "ωB97M-V": 10.78, "PBE0-D3(BJ)": 10.57, "r²SCAN-D4": 10.41, "B2GP-PLYP-D3(BJ)": 10.93, "CCSD(T)": 10.89}, {"member": "e⁻ + Mo(O2CH)2 → Mo(O2CH)⁺ + O2CH + 2 e⁻", "ωB97M-V": 12.21, "PBE0-D3(BJ)": 12.04, "r²SCAN-D4": 11.95, "B2GP-PLYP-D3(BJ)": 12.38, "CCSD(T)": 12.42}, {"member": "e⁻ + Mn(O2CH)2 → Mn(O2CH)⁺ + O2CH + 2 e⁻", "ωB97M-V": 12.25, "PBE0-D3(BJ)": 12.04, "r²SCAN-D4": 11.98, "B2GP-PLYP-D3(BJ)": 12.37, "CCSD(T)": 12.42}, {"member": "e⁻ + Fe(O2CH)2 → Fe(O2CH)⁺ + O2CH + 2 e⁻", "ωB97M-V": 12.4, "PBE0-D3(BJ)": 12.19, "r²SCAN-D4": 12.07, "B2GP-PLYP-D3(BJ)": 12.52, "CCSD(T)": 12.59}, {"member": "e⁻ + Ru(O2CH)2 → Ru(O2CH)⁺ + O2CH + 2 e⁻", "ωB97M-V": 12.29, "PBE0-D3(BJ)": 12.16, "r²SCAN-D4": 12.15, "B2GP-PLYP-D3(BJ)": 12.45, "CCSD(T)": 12.51}, {"member": "e⁻ + Co(O2CH)2 → Co(O2CH)⁺ + O2CH + 2 e⁻", "ωB97M-V": 12.51, "PBE0-D3(BJ)": 12.26, "r²SCAN-D4": 12.22, "B2GP-PLYP-D3(BJ)": 12.63, "CCSD(T)": 12.74}, {"member": "e⁻ + Rh(O2CH)2 → Rh(O2CH)⁺ + O2CH + 2 e⁻", "ωB97M-V": 12.32, "PBE0-D3(BJ)": 12.18, "r²SCAN-D4": 12.19, "B2GP-PLYP-D3(BJ)": 12.45, "CCSD(T)": 12.52}, {"member": "e⁻ + Ir(O2CH)2 → Ir(O2CH)⁺ + O2CH + 2 e⁻", "ωB97M-V": 13.09, "PBE0-D3(BJ)": 12.96, "r²SCAN-D4": 13.02, "B2GP-PLYP-D3(BJ)": 13.28, "CCSD(T)": 13.29}, {"member": "e⁻ + Ni(O2CH)2 → Ni(O2CH)⁺ + O2CH + 2 e⁻", "note": "The singlet of Ni(O2CH)2 lies too close to its triplet to be sure of its spin. ", "ωB97M-V": 12.51, "PBE0-D3(BJ)": 12.31, "r²SCAN-D4": 12.34, "B2GP-PLYP-D3(BJ)": 12.66, "CCSD(T)": 12.77}, {"member": "e⁻ + Pd(O2CH)2 → Pd(O2CH)⁺ + O2CH + 2 e⁻", "note": "In the reference determinant of CCSD(T), Pd(O2CH)⁺ is a mixture of spins (⟨S²⟩ is 0.40, against 0.00 for a pure singlet), which makes CCSD(T) and B2GP-PLYP-D3(BJ) less sure.", "ωB97M-V": 12.4, "PBE0-D3(BJ)": 12.29, "r²SCAN-D4": 12.36, "B2GP-PLYP-D3(BJ)": 12.66, "CCSD(T)": 12.64}, {"member": "e⁻ + Pt(O2CH)2 → Pt(O2CH)⁺ + O2CH + 2 e⁻", "ωB97M-V": 13.2, "PBE0-D3(BJ)": 13.11, "r²SCAN-D4": 13.17, "B2GP-PLYP-D3(BJ)": 13.38, "CCSD(T)": 13.38}, {"member": "e⁻ + Cu(O2CH)2 → Cu(O2CH)⁺ + O2CH + 2 e⁻", "note": "ωB97M-V is 0.37 eV from CCSD(T) for this value, so the main value is unsure.", "ωB97M-V": 12.53, "PBE0-D3(BJ)": 12.35, "r²SCAN-D4": 12.34, "B2GP-PLYP-D3(BJ)": 12.83, "CCSD(T)": 12.9}, {"member": "e⁻ + Zn(O2CH)2 → Zn(O2CH)⁺ + O2CH + 2 e⁻", "ωB97M-V": 12.8, "PBE0-D3(BJ)": 12.61, "r²SCAN-D4": 12.61, "B2GP-PLYP-D3(BJ)": 12.9, "CCSD(T)": 13.03}, {"member": "e⁻ + Al(O2CH)2 → Al(O2CH)⁺ + O2CH + 2 e⁻", "ωB97M-V": 12.07, "PBE0-D3(BJ)": 12.02, "r²SCAN-D4": 11.96, "B2GP-PLYP-D3(BJ)": 12.23, "CCSD(T)": 12.29}, {"member": "e⁻ + Ga(O2CH)2 → Ga(O2CH)⁺ + O2CH + 2 e⁻", "ωB97M-V": 11.67, "PBE0-D3(BJ)": 11.5, "r²SCAN-D4": 11.5, "B2GP-PLYP-D3(BJ)": 11.81, "CCSD(T)": 11.84}, {"member": "e⁻ + In(O2CH)2 → In(O2CH)⁺ + O2CH + 2 e⁻", "ωB97M-V": 11.32, "PBE0-D3(BJ)": 11.07, "r²SCAN-D4": 11.06, "B2GP-PLYP-D3(BJ)": 11.4, "CCSD(T)": 11.43}, {"member": "e⁻ + Sn(O2CH)2 → Sn(O2CH)⁺ + O2CH + 2 e⁻", "ωB97M-V": 11.18, "PBE0-D3(BJ)": 11.0, "r²SCAN-D4": 11.03, "B2GP-PLYP-D3(BJ)": 11.27, "CCSD(T)": 11.29}], "agreement": {"margin": 0.05, "all methods": {"on_each_member's_sign": {"agree": 19, "disagree": 0}, "on_each_pair's_order": {"agree": 149, "disagree": 5, "too_close_to_tell": 17}}, "PBE0-D3(BJ) against ωB97M-V": {"on_each_member's_sign": {"agree": 19, "disagree": 0}, "on_each_pair's_order": {"agree": 156, "disagree": 0, "too_close_to_tell": 15}, "mean_difference": -0.168, "mean_absolute_difference_as_percent_of_the_mean_size": 1.4, "mean_absolute_difference_in_changes_between_members_as_percent_of_their_mean_size": 8.1}, "r²SCAN-D4 against ωB97M-V": {"on_each_member's_sign": {"agree": 19, "disagree": 0}, "on_each_pair's_order": {"agree": 151, "disagree": 4, "too_close_to_tell": 16}, "mean_difference": -0.199, "mean_absolute_difference_as_percent_of_the_mean_size": 1.6, "mean_absolute_difference_in_changes_between_members_as_percent_of_their_mean_size": 16.2}, "B2GP-PLYP-D3(BJ) against ωB97M-V": {"on_each_member's_sign": {"agree": 19, "disagree": 0}, "on_each_pair's_order": {"agree": 160, "disagree": 0, "too_close_to_tell": 11}, "mean_difference": 0.157, "mean_absolute_difference_as_percent_of_the_mean_size": 1.3, "mean_absolute_difference_in_changes_between_members_as_percent_of_their_mean_size": 8.0}, "CCSD(T) against ωB97M-V": {"on_each_member's_sign": {"agree": 19, "disagree": 0}, "on_each_pair's_order": {"agree": 160, "disagree": 0, "too_close_to_tell": 11}, "mean_difference": 0.198, "mean_absolute_difference_as_percent_of_the_mean_size": 1.6, "mean_absolute_difference_in_changes_between_members_as_percent_of_their_mean_size": 8.8}}}, {"quantity": "the threshold at 0 K of dissociative attachment, with the electron on what remains, in eV", "methods_and_checks": ["A threshold is the least energy that an electron has to bring for the parts at rest, with no barrier or resonance calculated, and a negative one means that the step gives out energy. Single points in PySCF, in a triple-zeta basis with diffuse functions (quadruple zeta for CCSD(T)), on ωB97X-D3(BJ) structures, with a shared spin–orbit shift and, unless the value is vertical, zero-point energy. A member may never have been made. Each ion has the lowest form that any start reached. Other isomers weren't searched for, and may lie lower. Thresholds of attachment aren't checked against measurements."], "members": [{"member": "e⁻ + Mg(O2CH)2 → Mg(O2CH)⁻ + O2CH", "ωB97M-V": 4.62, "PBE0-D3(BJ)": 4.37, "r²SCAN-D4": 4.39, "B2GP-PLYP-D3(BJ)": 4.8, "CCSD(T)": 4.76}, {"member": "e⁻ + Ca(O2CH)2 → Ca(O2CH)⁻ + O2CH", "ωB97M-V": 5.06, "PBE0-D3(BJ)": 4.8, "r²SCAN-D4": 4.84, "B2GP-PLYP-D3(BJ)": 5.13, "CCSD(T)": 5.07}, {"member": "e⁻ + Sr(O2CH)2 → Sr(O2CH)⁻ + O2CH", "ωB97M-V": 4.91, "PBE0-D3(BJ)": 4.64, "r²SCAN-D4": 4.64, "B2GP-PLYP-D3(BJ)": 5.0, "CCSD(T)": 4.84}, {"member": "e⁻ + Mo(O2CH)2 → Mo(O2CH)⁻ + O2CH", "note": "The quintet of Mo(O2CH)⁻ lies too close to its septet to be sure of its spin.", "ωB97M-V": 4.52, "PBE0-D3(BJ)": 4.24, "r²SCAN-D4": 4.06, "B2GP-PLYP-D3(BJ)": 4.71, "CCSD(T)": 4.59}, {"member": "e⁻ + Mn(O2CH)2 → Mn(O2CH)⁻ + O2CH", "ωB97M-V": 4.01, "PBE0-D3(BJ)": 3.94, "r²SCAN-D4": 3.9, "B2GP-PLYP-D3(BJ)": 4.15, "CCSD(T)": 4.22}, {"member": "e⁻ + Fe(O2CH)2 → Fe(O2CH)⁻ + O2CH", "ωB97M-V": 3.96, "PBE0-D3(BJ)": 3.8, "r²SCAN-D4": 3.55, "B2GP-PLYP-D3(BJ)": 4.13, "CCSD(T)": 4.17}, {"member": "e⁻ + Ru(O2CH)2 → Ru(O2CH)⁻ + O2CH", "ωB97M-V": 3.54, "PBE0-D3(BJ)": 3.3, "r²SCAN-D4": 3.22, "B2GP-PLYP-D3(BJ)": 3.49, "CCSD(T)": 3.53}, {"member": "e⁻ + Co(O2CH)2 → Co(O2CH)⁻ (rearranged) + O2CH", "note": "Co(O2CH)⁻ has 1 stretched or broken Co–O bond (3.23 Å). So this value isn't comparable with an intact ion's.", "ωB97M-V": 3.65, "PBE0-D3(BJ)": 3.42, "r²SCAN-D4": 3.23, "B2GP-PLYP-D3(BJ)": 3.82, "CCSD(T)": 3.88}, {"member": "e⁻ + Rh(O2CH)2 → Rh(O2CH)⁻ + O2CH", "note": "The doublet of Rh(O2CH)⁻ lies too close to its quartet to be sure of its spin.", "ωB97M-V": 3.04, "PBE0-D3(BJ)": 2.75, "r²SCAN-D4": 2.78, "B2GP-PLYP-D3(BJ)": 2.95, "CCSD(T)": 3.13}, {"member": "e⁻ + Ir(O2CH)2 → Ir(O2CH)⁻ (rearranged) + O2CH", "note": "Ir(O2CH)⁻ has 1 stretched or broken Ir–O bond (4.04 Å). So this value isn't comparable with an intact ion's. The methods disagree on the spin of Ir(O2CH)⁻: the quartet is lower in r²SCAN-D4 and B2GP-PLYP-D3(BJ), by up to 0.05 eV. The relaxed Ir(O2CH)⁻ is taken as the doublet in every method. In the reference determinant of CCSD(T), Ir(O2CH)⁻ is a mixture of spins (⟨S²⟩ is 0.99, against 0.75 for a pure doublet), which makes CCSD(T) and B2GP-PLYP-D3(BJ) less sure.", "ωB97M-V": 3.14, "PBE0-D3(BJ)": 2.92, "r²SCAN-D4": 2.85, "B2GP-PLYP-D3(BJ)": 3.18, "CCSD(T)": 3.12}, {"member": "e⁻ + Ni(O2CH)2 → Ni(O2CH)⁻ + O2CH", "note": "ωB97M-V is 0.36 eV from CCSD(T) for this value, so the main value is unsure. The singlet of Ni(O2CH)2 lies too close to its triplet to be sure of its spin. Its own record has more doubts.", "ωB97M-V": 3.39, "PBE0-D3(BJ)": 3.14, "r²SCAN-D4": 3.15, "B2GP-PLYP-D3(BJ)": 3.02, "CCSD(T)": 3.75}, {"member": "e⁻ + Pd(O2CH)2 → Pd(O2CH)⁻ (rearranged) + O2CH", "note": "Pd(O2CH)⁻ has 1 stretched or broken Pd–O bond (3.22 Å). So this value isn't comparable with an intact ion's.", "ωB97M-V": 1.77, "PBE0-D3(BJ)": 1.78, "r²SCAN-D4": 2.03, "B2GP-PLYP-D3(BJ)": 1.78, "CCSD(T)": 2.11}, {"member": "e⁻ + Pt(O2CH)2 → Pt(O2CH)⁻ (rearranged) + O2CH", "note": "Pt(O2CH)⁻ has 1 stretched or broken Pt–O bond (4.02 Å). So this value isn't comparable with an intact ion's.", "ωB97M-V": 2.56, "PBE0-D3(BJ)": 2.34, "r²SCAN-D4": 2.34, "B2GP-PLYP-D3(BJ)": 2.41, "CCSD(T)": 2.5}, {"member": "e⁻ + Cu(O2CH)2 → Cu(O2CH)⁻ (rearranged) + O2CH", "note": "Cu(O2CH)⁻ has 1 stretched or broken Cu–O bond (3.14 Å). So this value isn't comparable with an intact ion's.", "ωB97M-V": 2.4, "PBE0-D3(BJ)": 2.26, "r²SCAN-D4": 2.32, "B2GP-PLYP-D3(BJ)": 1.91, "CCSD(T)": 2.56}, {"member": "e⁻ + Zn(O2CH)2 → Zn(O2CH)⁻ (rearranged) + O2CH", "note": "Zn(O2CH)⁻ has 1 stretched or broken Zn–O bond (3.23 Å). So this value isn't comparable with an intact ion's.", "ωB97M-V": 2.58, "PBE0-D3(BJ)": 2.39, "r²SCAN-D4": 2.34, "B2GP-PLYP-D3(BJ)": 2.67, "CCSD(T)": 2.91}, {"member": "e⁻ + Al(O2CH)2 → Al(O2CH)⁻ (rearranged) + O2CH", "note": "Al(O2CH)⁻ has 1 stretched or broken Al–O bond (3.99 Å). So this value isn't comparable with an intact ion's.", "ωB97M-V": 3.75, "PBE0-D3(BJ)": 3.58, "r²SCAN-D4": 3.64, "B2GP-PLYP-D3(BJ)": 3.92, "CCSD(T)": 3.87}, {"member": "e⁻ + Ga(O2CH)2 → Ga(O2CH)⁻ (rearranged) + O2CH", "note": "Ga(O2CH)⁻ has 1 stretched or broken Ga–O bond (4.10 Å). So this value isn't comparable with an intact ion's.", "ωB97M-V": 2.26, "PBE0-D3(BJ)": 2.07, "r²SCAN-D4": 2.09, "B2GP-PLYP-D3(BJ)": 2.43, "CCSD(T)": 2.38}, {"member": "e⁻ + In(O2CH)2 → In(O2CH)⁻ + O2CH", "ωB97M-V": 1.94, "PBE0-D3(BJ)": 1.69, "r²SCAN-D4": 1.71, "B2GP-PLYP-D3(BJ)": 1.97, "CCSD(T)": 2.0}, {"member": "e⁻ + Sn(O2CH)2 → Sn(O2CH)⁻ (rearranged) + O2CH", "note": "Sn(O2CH)⁻ has 1 stretched or broken Sn–O bond (3.36 Å). So this value isn't comparable with an intact ion's.", "ωB97M-V": 3.38, "PBE0-D3(BJ)": 3.05, "r²SCAN-D4": 2.96, "B2GP-PLYP-D3(BJ)": 3.46, "CCSD(T)": 3.43}], "agreement": {"margin": 0.05, "all methods": {"on_each_member's_sign": {"agree": 19, "disagree": 0}, "on_each_pair's_order": {"agree": 155, "disagree": 8, "too_close_to_tell": 8}}, "PBE0-D3(BJ) against ωB97M-V": {"on_each_member's_sign": {"agree": 19, "disagree": 0}, "on_each_pair's_order": {"agree": 167, "disagree": 1, "too_close_to_tell": 3}, "mean_difference": -0.211, "mean_absolute_difference_as_percent_of_the_mean_size": 6.2, "mean_absolute_difference_in_changes_between_members_as_percent_of_their_mean_size": 7.5}, "r²SCAN-D4 against ωB97M-V": {"on_each_member's_sign": {"agree": 19, "disagree": 0}, "on_each_pair's_order": {"agree": 163, "disagree": 2, "too_close_to_tell": 6}, "mean_difference": -0.234, "mean_absolute_difference_as_percent_of_the_mean_size": 7.7, "mean_absolute_difference_in_changes_between_members_as_percent_of_their_mean_size": 14.6}, "B2GP-PLYP-D3(BJ) against ωB97M-V": {"on_each_member's_sign": {"agree": 19, "disagree": 0}, "on_each_pair's_order": {"agree": 163, "disagree": 3, "too_close_to_tell": 5}, "mean_difference": 0.0237, "mean_absolute_difference_as_percent_of_the_mean_size": 4.3, "mean_absolute_difference_in_changes_between_members_as_percent_of_their_mean_size": 16.7}, "CCSD(T) against ωB97M-V": {"on_each_member's_sign": {"agree": 19, "disagree": 0}, "on_each_pair's_order": {"agree": 163, "disagree": 3, "too_close_to_tell": 5}, "mean_difference": 0.123, "mean_absolute_difference_as_percent_of_the_mean_size": 4.1, "mean_absolute_difference_in_changes_between_members_as_percent_of_their_mean_size": 13.2}}}]}